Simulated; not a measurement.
{"material": "amorphous SiO₂/largely crystalline HfO₂ with an oxide layer of 75% Ti and 25% W", "family": "dipole layers between amorphous silica and largely crystalline hafnia", "design": {"dopant": "W", "codopant": "Ti", "share": 75}, "added_cations_1e14_per_cm2": {"Ti": 5.44, "W": 1.81}, "method": "Learned potentials made this structure. NEP89 quenched the two films, and PET-MAD relaxed them, and then, with every mass set to 25 u, melted the middle of the stack at 5000 K, held it at 3200 K for 4.5 ps, cooled it to 1400 K in 9 ps and then to 100 K, and relaxed it. r²SCAN at 500 eV (PAW, Γ point, dipole correction) then relaxed it for up to 12 steps, towards 0.12 eV/Å. Atoms tagged 0 stayed where the potentials put them, and those tagged 2 moved as one body. The undoped stacks' and crystalline oxides' values were calculated beforehand in the DFT code, with the same PAW files. A threshold shift is the vacuum step of a blank, which is the same stack with a layer of HfO₂, less this stack's.", "check_against_measurements": "This method missed its check: for six elements, differences between mean shifts were 0.32 V off, where 0.25 was allowed and predicting no change gives 0.44. That supports a large change's direction, and not its size. The other quantities are unchecked. Measured with Ti alone, in other stacks: about +0.25 V for 1 nm of its oxide (Maeng et al., Applied Physics Letters 96, 082905, 2010). No measured shift was compared for W.", "limits": "There is no silicon channel, gate metal or fixed charge, and the layer was put at the interface by hand. The potentials have no explicit long-range electrostatics. PET-MAD's energies favour large dipoles more than r²SCAN's do, so it probably exaggerates differences between layers. The slab's free faces can set its gap. The melt's height is fixed by an assumed volume for each oxide, which the added thickness mostly repeats.", "note": "This is one small glass. Its step scatters from glass to glass by 0.6 to 1.2 V, depending on the layer, so only the mean of many is a prediction. A state's shares are as the DFT code divides it among the atoms, and another division would give other shares.", "zero_of_the_shifts": "The blank only adds HfO₂ to HfO₂, which should shift nothing, yet its vacuum step lies 0.26 ± 0.05 V from that of the stack with no layer, for an unknown cause. So the zero of these shifts is unsure by about that much, and those from the blank were mostly more negative than the measured ones. This layer's mean shift is negative from the blank and positive from the stack with no layer, so the calculation doesn't show which way it moves a threshold.", "threshold_shift_of_all_cells_V": {"mean": -0.244, "standard_error": 0.078, "cells": 125, "mean_from_the_stack_with_no_layer": 0.011}, "r2SCAN": {"vacuum_step_hafnia_less_silica_eV": -0.284, "slab_gap_eV": 2.811, "highest_filled_state_shares": {"O": 0.94, "Si": 0.0, "Hf": 0.05, "Ti": 0.01, "W": 0.0}, "lowest_empty_state_shares": {"O": 0.24, "Si": 0.06, "Hf": 0.0, "Ti": 0.7, "W": 0.0}, "threshold_shift_V": -2.102, "largest_force_left_eV_per_angstrom": 0.053, "dopants": {"Ti": {"effective_coordination_number": 4.63, "oxygen_bond_angstrom": 1.885, "share_of_its_oxygens_on_Si": 0.47, "share_of_its_oxygens_on_Hf": 0.57}, "W": {"effective_coordination_number": 4.38, "oxygen_bond_angstrom": 1.82, "share_of_its_oxygens_on_Si": 0.11, "share_of_its_oxygens_on_Hf": 0.67}}, "Si_O_Si_bridges": 39, "oxygens_on_one_Si": 17, "O_O_bonds": 0}, "structure_from_the_learned_potentials": {"cell_angstrom": [10.5, 10.5, 30.0], "elements": "O Si Si Si O O O Si O O O Si Si O Si O Si Si Si O Si O O Si O O O Si Si O O O O O Si O O Si O O Si O O O O Si O O Si O O O O Si O Si O O O Si Si O O Si O O O O O O O O Hf O O Hf O O O O Hf O O Hf Hf O Hf O O O Hf O Hf O O O O O Hf O Hf O O O Hf O O Hf O O Hf Hf O O Hf O O O O Hf Hf O O O O Hf O Hf O O Hf O O O Hf O O O Hf O Hf O O Hf Ti O O Ti Ti W Ti O O O O O O O O O O O O O W O Ti O Ti O", "tags": "11100011111001000110111001011001110001011000001100101011000001110010000121212211121221122211111221212111221211112122221122111122221211222222112111111111111111111111111111", "positions_angstrom": [[2.98, 5.643, 14.428], [7.05, 4.695, 11.567], [6.527, 7.093, 9.498], [1.159, 3.825, 6.27], [6.919, 7.622, 6.286], [6.469, 1.469, 6.507], [10.479, 4.148, 10.201], [10.186, 4.244, 11.797], [10.259, 2.77, 12.471], [5.814, 8.007, 10.597], [3.643, 9.093, 11.37], [8.874, 3.632, 6.596], [10.361, 4.846, 8.771], [1.926, 0.482, 16.336], [3.841, 4.795, 6.074], [1.033, 4.197, 7.857], [7.846, 0.888, 7.185], [8.342, 0.143, 10.144], [3.432, 10.402, 10.47], [4.77, 3.497, 5.675], [6.849, 6.144, 14.399], [9.81, 0.669, 10.398], [3.906, 3.503, 12.595], [8.081, 8.376, 7.17], [1.217, 0.791, 8.507], [6.934, 3.042, 17.036], [1.856, 8.238, 7.688], [9.49, 7.753, 15.914], [0.612, 10.468, 9.712], [8.982, 2.022, 6.889], [10.392, 9.069, 9.14], [8.604, 4.588, 11.87], [5.467, 8.808, 13.041], [4.394, 4.493, 16.983], [2.26, 1.358, 7.404], [3.602, 4.779, 7.673], [3.718, 9.927, 8.898], [7.482, 1.106, 14.986], [2.317, 4.683, 5.482], [4.269, 8.302, 20.346], [4.605, 2.873, 11.311], [7.567, 8.204, 8.729], [1.594, 2.268, 6.256], [10.159, 4.002, 5.644], [4.715, 6.122, 5.752], [6.066, 3.047, 6.558], [6.446, 5.233, 12.998], [7.628, 9.947, 11.314], [0.318, 7.854, 8.163], [0.245, 6.421, 8.937], [1.815, 0.021, 10.757], [8.157, 9.908, 6.629], [6.224, 3.293, 11.269], [4.162, 3.597, 8.616], [0.64, 5.176, 12.666], [4.722, 8.001, 11.821], [7.372, 3.883, 6.034], [3.384, 2.216, 8.217], [7.768, 0.681, 8.77], [3.17, 9.232, 7.521], [5.41, 7.195, 6.762], [3.979, 3.835, 10.152], [6.989, 5.754, 10.297], [9.669, 2.506, 13.952], [5.585, 6.609, 8.277], [2.811, 0.039, 6.628], [4.264, 1.268, 10.931], [9.612, 7.793, 7.042], [8.996, 4.578, 7.918], [4.389, 8.449, 6.83], [5.712, 3.369, 8.13], [0.556, 6.955, 19.705], [4.214, 0.038, 24.09], [7.846, 7.312, 19.136], [5.687, 0.039, 22.705], [9.183, 6.979, 20.564], [2.922, 8.796, 24.462], [8.207, 7.038, 22.51], [7.297, 1.622, 20.86], [9.215, 2.843, 19.171], [0.899, 5.251, 14.68], [8.21, 3.538, 22.511], [4.259, 9.96, 18.365], [4.214, 3.539, 24.092], [6.799, 5.292, 22.996], [4.349, 5.704, 20.466], [0.497, 3.698, 20.023], [5.682, 7.04, 22.702], [0.115, 1.788, 24.513], [0.115, 8.79, 24.515], [3.581, 10.304, 20.316], [1.786, 5.095, 20.925], [7.666, 3.717, 20.173], [2.05, 0.344, 19.064], [1.842, 8.984, 20.881], [2.961, 0.04, 22.504], [5.362, 8.788, 24.518], [9.17, 0.203, 19.275], [9.466, 3.538, 24.093], [9.564, 8.977, 20.96], [1.548, 5.293, 22.991], [0.796, 1.803, 20.9], [4.229, 6.524, 12.138], [0.184, 1.973, 17.271], [1.552, 1.791, 22.989], [0.43, 7.042, 22.7], [5.201, 3.772, 14.683], [6.802, 1.789, 22.998], [9.781, 6.924, 17.311], [2.854, 6.473, 18.389], [2.651, 6.944, 20.341], [3.792, 6.361, 16.439], [5.686, 3.54, 22.705], [6.999, 5.573, 20.91], [1.551, 8.791, 22.988], [0.436, 0.041, 22.699], [0.113, 5.29, 24.515], [5.36, 5.29, 24.518], [9.537, 4.946, 20.662], [4.003, 3.59, 20.404], [9.464, 7.04, 24.092], [8.212, 0.033, 22.512], [4.172, 1.606, 20.718], [7.631, 7.355, 13.569], [5.961, 1.354, 15.344], [0.415, 10.422, 20.221], [2.959, 3.541, 22.508], [9.469, 0.037, 24.091], [8.173, 5.292, 24.466], [8.175, 1.791, 24.467], [9.013, 3.336, 17.205], [2.919, 5.295, 24.461], [1.71, 6.371, 16.263], [5.297, 6.435, 14.839], [6.8, 8.79, 22.995], [2.955, 7.049, 22.506], [0.434, 3.542, 22.7], [2.923, 1.792, 24.461], [4.211, 7.041, 24.09], [5.363, 1.789, 24.518], [5.844, 7.052, 19.94], [7.664, 10.13, 14.311], [8.173, 8.789, 24.468], [2.104, 2.64, 17.188], [10.39, 0.523, 16.056], [1.537, 8.642, 17.921], [0.0, 1.175, 14.408], [0.912, 6.331, 17.943], [7.215, 9.01, 13.038], [5.314, 3.012, 16.275], [4.336, 5.129, 13.443], [8.069, 4.865, 18.227], [8.562, 1.263, 16.232], [5.692, 6.754, 17.884], [2.48, 3.312, 19.104], [8.078, 2.147, 13.86], [10.136, 9.247, 15.912], [7.88, 7.89, 16.179], [7.545, 5.423, 15.651], [5.779, 3.541, 19.619], [10.088, 6.809, 14.758], [6.798, 8.917, 20.84], [4.009, 1.924, 16.948], [0.425, 4.499, 18.035], [2.812, 9.665, 17.303], [3.594, 8.472, 16.21], [7.976, 10.361, 20.579], [1.846, 3.689, 15.643], [7.502, 6.489, 17.393], [9.819, 3.739, 15.04]]}, "structure_after_r2SCAN": {"cell_angstrom": [10.5, 10.5, 30.0], "elements": "O Si Si Si O O O Si O O O Si Si O Si O Si Si Si O Si O O Si O O O Si Si O O O O O Si O O Si O O Si O O O O Si O O Si O O O O Si O Si O O O Si Si O O Si O O O O O O O O Hf O O Hf O O O O Hf O O Hf Hf O Hf O O O Hf O Hf O O O O O Hf O Hf O O O Hf O O Hf O O Hf Hf O O Hf O O O O Hf Hf O O O O Hf O Hf O O Hf O O O Hf O O O Hf O Hf O O Hf Ti O O Ti Ti W Ti O O O O O O O O O O O O O W O Ti O Ti O", "tags": "11100011111001000110111001011001110001011000001100101011000001110010000121212211121221122211111221212111221211112122221122111122221211222222112111111111111111111111111111", "positions_angstrom": [[2.979, 5.55, 14.426], [7.064, 4.651, 11.542], [6.542, 7.076, 9.501], [1.159, 3.825, 6.27], [6.919, 7.622, 6.286], [6.469, 1.469, 6.507], [10.485, 4.134, 10.188], [10.202, 4.194, 11.79], [10.326, 2.712, 12.436], [5.836, 7.962, 10.625], [3.669, 9.068, 11.361], [8.874, 3.632, 6.596], [10.361, 4.846, 8.771], [1.946, 0.352, 16.31], [3.841, 4.795, 6.074], [1.033, 4.197, 7.857], [7.846, 0.888, 7.185], [8.331, 0.157, 10.159], [3.435, 10.379, 10.479], [4.77, 3.497, 5.675], [6.863, 6.064, 14.386], [9.807, 0.677, 10.38], [3.906, 3.463, 12.581], [8.081, 8.376, 7.17], [1.217, 0.791, 8.507], [6.942, 2.922, 17.016], [1.856, 8.238, 7.688], [9.474, 7.661, 15.92], [0.611, 10.466, 9.715], [8.982, 2.022, 6.889], [10.392, 9.069, 9.14], [8.611, 4.496, 11.846], [5.473, 8.77, 13.063], [4.395, 4.35, 16.954], [2.26, 1.358, 7.404], [3.602, 4.779, 7.673], [3.718, 9.927, 8.898], [7.532, 1.01, 14.914], [2.317, 4.683, 5.482], [4.241, 8.174, 20.321], [4.607, 2.849, 11.299], [7.567, 8.204, 8.729], [1.594, 2.268, 6.256], [10.159, 4.002, 5.644], [4.715, 6.122, 5.752], [6.066, 3.047, 6.558], [6.454, 5.179, 12.964], [7.644, 9.905, 11.31], [0.318, 7.854, 8.163], [0.245, 6.421, 8.937], [1.817, -0.01, 10.752], [8.157, 9.908, 6.629], [6.227, 3.259, 11.223], [4.162, 3.597, 8.616], [0.635, 5.144, 12.656], [4.728, 7.968, 11.846], [7.372, 3.883, 6.034], [3.384, 2.216, 8.217], [7.768, 0.681, 8.77], [3.17, 9.232, 7.521], [5.41, 7.195, 6.762], [3.982, 3.832, 10.149], [7.026, 5.727, 10.274], [9.726, 2.4, 13.907], [5.585, 6.609, 8.277], [2.811, 0.039, 6.628], [4.262, 1.251, 10.911], [9.612, 7.793, 7.042], [8.996, 4.578, 7.918], [4.389, 8.449, 6.83], [5.712, 3.369, 8.13], [0.534, 6.835, 19.692], [4.179, -0.085, 24.062], [7.819, 7.18, 19.132], [5.652, -0.084, 22.677], [9.164, 6.856, 20.559], [2.887, 8.673, 24.434], [8.172, 6.915, 22.483], [7.263, 1.496, 20.831], [9.182, 2.712, 19.142], [0.9, 5.154, 14.684], [8.175, 3.416, 22.484], [4.248, 9.847, 18.357], [4.179, 3.416, 24.065], [6.763, 5.169, 22.969], [4.317, 5.582, 20.46], [0.468, 3.577, 19.996], [5.646, 6.917, 22.675], [0.08, 1.666, 24.485], [0.08, 8.667, 24.488], [3.559, 10.181, 20.3], [1.756, 4.969, 20.897], [7.624, 3.583, 20.146], [2.03, 0.225, 19.038], [1.812, 8.865, 20.858], [2.926, -0.083, 22.476], [5.327, 8.665, 24.49], [9.157, 0.085, 19.251], [9.431, 3.416, 24.065], [9.528, 8.856, 20.937], [1.513, 5.17, 22.963], [0.771, 1.684, 20.867], [4.226, 6.496, 12.157], [0.209, 1.857, 17.253], [1.516, 1.668, 22.962], [0.395, 6.919, 22.672], [5.242, 3.699, 14.647], [6.766, 1.666, 22.97], [9.76, 6.83, 17.312], [2.837, 6.32, 18.383], [2.619, 6.829, 20.327], [3.79, 6.231, 16.476], [5.651, 3.417, 22.678], [6.968, 5.438, 20.888], [1.516, 8.668, 22.961], [0.4, -0.082, 22.672], [0.078, 5.168, 24.488], [5.325, 5.167, 24.491], [9.504, 4.821, 20.629], [3.969, 3.465, 20.387], [9.429, 6.917, 24.065], [8.177, -0.09, 22.484], [4.137, 1.488, 20.699], [7.646, 7.267, 13.542], [6.006, 1.273, 15.239], [0.392, 10.301, 20.197], [2.924, 3.418, 22.481], [9.434, -0.086, 24.064], [8.138, 5.169, 24.438], [8.14, 1.668, 24.44], [9.031, 3.223, 17.196], [2.884, 5.172, 24.434], [1.703, 6.249, 16.267], [5.309, 6.344, 14.832], [6.765, 8.667, 22.968], [2.92, 6.926, 22.479], [0.399, 3.419, 22.672], [2.888, 1.669, 24.434], [4.176, 6.918, 24.063], [5.328, 1.666, 24.491], [5.809, 6.919, 19.942], [7.726, 10.008, 14.298], [8.138, 8.666, 24.441], [2.151, 2.489, 17.158], [10.424, 0.43, 16.034], [1.554, 8.498, 17.932], [0.059, 1.078, 14.376], [0.887, 6.208, 17.934], [7.23, 8.923, 13.013], [5.341, 2.89, 16.223], [4.35, 5.074, 13.459], [8.052, 4.75, 18.192], [8.598, 1.193, 16.164], [5.665, 6.622, 17.881], [2.45, 3.188, 19.066], [8.146, 2.01, 13.765], [10.111, 9.158, 15.936], [7.858, 7.78, 16.169], [7.564, 5.318, 15.615], [5.74, 3.427, 19.586], [10.092, 6.721, 14.77], [6.756, 8.801, 20.816], [4.044, 1.776, 16.871], [0.359, 4.397, 18.011], [2.812, 9.529, 17.292], [3.589, 8.336, 16.201], [7.944, 10.237, 20.542], [1.848, 3.585, 15.654], [7.488, 6.374, 17.393], [9.837, 3.636, 14.989]]}, "run_times": ["melt and quench of 2 cells with the learned potential PET-MAD, 64 runs (170 atoms): 3,708 to 6,446 s each on 4 vCPUs (AMD EPYC).", "r²SCAN relaxation, 128 runs (170 atoms): 111 to 1,023 s each on 16 vCPUs (AMD EPYC, Intel Xeon).", "HSE06 single point, 4 runs (170 atoms): 633 to 946 s each on 16 vCPUs (AMD EPYC, Intel Xeon)."]}